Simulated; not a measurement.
{"formula": "TmZn", "space_group": "Pm-3m", "property": "relaxed structure and ground state", "method": {"name": "r²SCAN+rVV10", "program": "our DFT code", "in_general": "The crystal is relaxed with density functional theory in our DFT code, a plane-wave PAW code, using r²SCAN+rVV10, with spin. That is r²SCAN, a meta-GGA functional, with the nonlocal rVV10 term for dispersion forces. DFT starts from a learned potential's guess (PET-MAD or PET-OMat) where that lies near the starting structure, and from the starting structure too where the guess goes far. A few collinear magnetic orders are tried wherever a moment survives, and the relaxation keeps the starting symmetry unless such an order lowers it. All this is at 0 K, for perfectly ordered crystals, without zero-point energy, spin–orbit coupling or a Hubbard U.", "caveats": ["Holding 4f in the core leaves false steps in formation energy. Beyond La's own error against measurement, our sesquioxides in plain r²SCAN are bound too weakly by 0.4 eV for each Pr, 0.25 for Nd and 0.1 for Sm, and too strongly by up to 0.1 for Tb to Er and 0.2 for Tm.", "The steps are smaller in alloys. The energy above competing phases mostly cancels these steps. A frozen 4f shell overstates the lanthanides' contraction. In our r²SCAN tests against measured cells, insulators' volumes were typically 2% too large with Pr or Nd and 1 to 2% too small with Dy to Tm, against 0.5% too large with Y, La or Lu.", "Our PAW files hold the 4f electrons of Tm in the core, as those of a trivalent ion, so its 4f moments and levels are left out unless a method treats that shell by name."]}, "notes": ["Tm is calculated as trivalent, with its 4f electrons held in the core, so their moment and levels are left out. Its PAW file is pslibrary's, regenerated by Quantum ESPRESSO 7.5's atomic code with an added f projector that was set by agreement with VASP.", "Holding 4f in the core leaves false steps in formation energy. Beyond La's own error against measurement, our sesquioxides in plain r²SCAN are bound too weakly by 0.4 eV for each Pr, 0.25 for Nd and 0.1 for Sm, and too strongly by up to 0.1 for Tb to Er and 0.2 for Tm. Gd's and Lu's, with 4f in the valence, are 0.15 and 0.2 too weak on that scale. The steps are smaller in alloys. The energy above competing phases mostly cancels these steps. A frozen 4f shell overstates the lanthanides' contraction. In our r²SCAN tests against measured cells, insulators' volumes were typically 2% too large with Pr or Nd and 1 to 2% too small with Dy to Tm, against 0.5% too large with Y, La or Lu."], "structure": {"cell": {"a": 3.471}, "sites": [["Tm", "1a", 0, 0, 0], ["Zn", "1b", 0.5, 0.5, 0.5]], "relaxed_in": "r²SCAN+rVV10", "starting_structure": "a measured one from the Crystallography Open Database", "before_relaxation": {"space_group": "Pm-3m", "cell": {"a": 3.514}, "sites": [["Tm", "1a", 0, 0, 0], ["Zn", "1b", 0.5, 0.5, 0.5]]}}, "values": {"volume_Å3_per_atom": 20.91, "density_g_per_cm3": 9.3, "band_gap_eV": 0.0, "magnetic_order_without_4f_moments": "none"}, "measured": ["Measured at an unlisted temperature: a = 3.514 Å (Sov. J. Contemp. Phys. 25, 24, 1990; COD 1539463). The relaxed volume is 3.6% smaller."], "notes_on_the_results": {"notes": ["Relaxed TmZn: space group Pm-3m, 2 atoms in the primitive cell, 20.91 Å³ per atom, 9.30 g/cm³", "Neighbours: Tm has 8 Zn at 3.01 Å and 6 Tm at 3.47 Å. Zn has 8 Tm at 3.01 Å [cube]. The shortest Zn–Zn distance is 3.47 Å.", "Formation energy: −0.414 eV per atom, from hcp Tm (space group P6_3/mmc) and hcp Zn (space group P6_3/mmc).", "Magnetism: no moments. No lower state came from starting with parallel or opposed spins. Tm's 4f moment is left out, since its 4f electrons are held in the core.", "Band gap (r²SCAN+rVV10): none, so it is a metal. The density of states at the Fermi level, averaged over about 0.1 eV, is 0.74 per eV per atom."]}, "run_times": {"this_calculation": ["The learned potential PET-OMat, first guess at the structure, which DFT may not use (2 atoms): 7 s on 4 vCPUs (Intel Xeon).", "Our DFT code, r²SCAN+rVV10 single point, 13 runs: from 3 s (2 atoms, 1,372 k-points, spin-polarised, light settings) to 29 s (4 atoms, 864 k-points, spin-polarised, light settings) on 4 vCPUs (Intel Xeon), summing to 2.9 min.", "Our DFT code, r²SCAN+rVV10 relaxation, 2 runs (2 atoms): 25 s (5,324 k-points, 4 steps) and 33 s (2,000 k-points, 7 steps) on 4 vCPUs (Intel Xeon).", "Our DFT code, r²SCAN+rVV10 single point with band energies (2 atoms, 11×11×11 k-mesh, bands at 190 k-points): 5 s on 4 vCPUs (Intel Xeon).", "Together these used 16 vCPU-minutes."]}}